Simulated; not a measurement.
{"formula": "InBO3", "space_group": "R-3c", "property": "lattice thermal conductivity", "of": {"temperature_K": 600}, "method": {"name": "the phonons' Boltzmann equation with three-phonon, four-phonon and isotope scattering, and wave-like tunnelling between branches, on forces from r²SCAN", "program": "The DFT code, phono3py 4.13 and FourPhonon 1.3, with our own scripts for the force constants", "known_error": "In our test of r²SCAN near 300 K on 44 crystals that are bonded in three dimensions, it lay typically 13% above single crystals' measured values and 50% above polycrystals', and one in ten was off by a factor of 2."}, "notes": ["The conductivity is a mean over directions, for the perfect lattice as it is at 0 K, whether or not that survives to this temperature.", "The force constants were fitted to the forces in 96 randomly displaced supercells, with Born charges found by perturbation theory with r²SCAN.", "The strongest bonds set the cubic forces' share, which says little of a loosely held atom.", "The carriers' medians are weighted by the heat that each mode carries, and that of the free path needn't be the product of the other two. These medians follow whichever modes still carry the heat, so more scattering can raise them.", "Branches are counted from the lowest at each wavevector.", "The phonons' mesh has 1,089 wavevectors, and a listed mode's share of the heat is that of all its equivalent wavevectors together. The modes nearest Γ also stand for the longer waves that the mesh misses, so their shares, and those of the lowest frequencies, depend on the mesh.", "Tunnelling between branches is in the conductivity, and is left out of the shares of the heat and of the medians.", "The grains' walls are taken to scatter every phonon. The values by axis within one grain have the bulk crystal's tunnelling.", "Wavevectors q are in the reciprocal axes of the conventional cell.", "The remaining notes are on the crystal's structure and ground state.", "The gap in r²SCAN is typically 20 to 30% too narrow, by our tests."], "values": {"conductivity_W_per_m_K": 7.7, "conductivity_by_axis_W_per_m_K": {"a": 7.8, "b": 7.8, "c": 7.6}, "isotopically_pure_conductivity_W_per_m_K": 7.9, "conductivity_in_100_nm_grains_W_per_m_K": 5.6, "conductivity_by_axis_within_one_100_nm_grain_W_per_m_K": {"a": 5.9, "b": 5.9, "c": 5.0}, "frequency_below_which_heat_is_carried_in_100_nm_grains_cm-1": {"50%": 107, "90%": 217}, "percent_of_heat_by_the_lowest_three_branches_in_100_nm_grains": 68, "lattice_thermal_diffusivity_mm2_per_s": 2.3, "isochoric_heat_capacity_MJ_per_m3_K": 3.35, "heat_carriers": {"median_free_path_nm": 23, "median_speed_km_per_s": 3.3, "median_lifetime_ps": 5.7, "percent_of_heat_capacity_that_carries_half_the_heat": 1.1}, "frequency_below_which_heat_is_carried_cm-1": {"50%": 91, "90%": 194}, "percent_of_heat_by_frequency_cm-1": {"0 to 50": 21, "50 to 100": 35, "100 to 150": 26, "150 to 200": 9, "200 to 250": 3, "250 to 300": 2, "over 300": 4}, "percent_of_heat_by_branch": {"1": 22, "2": 25, "3": 30, "4": 6, "5": 5, "6": 2, "7 to 30": 11}, "modes_that_carry_the_most_heat": [{"branch": 3, "at": "q = (0, 0, 1/3)", "equivalent_wavevectors": 2, "frequency_cm-1": 43, "speed_km_per_s": 5.9, "lifetime_ps": 84, "percent_of_heat": 5.6}, {"branch": 3, "at": "q = (1/11, 0, 0)", "equivalent_wavevectors": 6, "frequency_cm-1": 56, "speed_km_per_s": 7.6, "lifetime_ps": 18, "percent_of_heat": 5.5}, {"branch": 2, "at": "q = (1/11, 0, 0)", "equivalent_wavevectors": 6, "frequency_cm-1": 30, "speed_km_per_s": 4.2, "lifetime_ps": 39, "percent_of_heat": 3.5}, {"branch": 2, "at": "q = (1/11, 0, 1/3)", "equivalent_wavevectors": 6, "frequency_cm-1": 34, "speed_km_per_s": 3.3, "lifetime_ps": 55, "percent_of_heat": 2.8}, {"branch": 3, "at": "q = (0, 1/11, 1/3)", "equivalent_wavevectors": 6, "frequency_cm-1": 67, "speed_km_per_s": 6.5, "lifetime_ps": 12, "percent_of_heat": 2.4}, {"branch": 1, "at": "q = (0, 1/11, 1/3)", "equivalent_wavevectors": 6, "frequency_cm-1": 36, "speed_km_per_s": 3.5, "lifetime_ps": 38, "percent_of_heat": 2.2}, {"branch": 3, "at": "q = (1/11, 1/11, 1/3)", "equivalent_wavevectors": 12, "frequency_cm-1": 102, "speed_km_per_s": 6.3, "lifetime_ps": 5.7, "percent_of_heat": 1.7}, {"branch": 3, "at": "q = (1/11, 0, 1/3)", "equivalent_wavevectors": 6, "frequency_cm-1": 73, "speed_km_per_s": 7.0, "lifetime_ps": 7.0, "percent_of_heat": 1.6}], "heat_capacity_weighted_anharmonic_linewidth_percent_of_frequency": 2.3, "cubic_forces_at_classical_thermal_displacements_percent_of_harmonic": 19, "four_phonon_percent_of_heat_carrying_phonons_scattering": 10, "tunnelling_percent_of_conductivity": 5}, "structure": {"cell": {"a": 4.841, "c": 15.511}, "sites": [["In", "6b", 0, 0, 0], ["B", "6a", 0, 0, 0.25], ["O", "18e", 0.2844, 0, 0.25]], "relaxed_in": "r²SCAN", "starting_structure": "a measured one from the Crystallography Open Database"}, "ground_state": {"method": "r²SCAN", "program": "dft", "energy_above_hull_meV_per_atom": 0, "magnetic_order": "none"}, "notes_on_the_results": {"notes": ["The conductivity would be 10% higher without four-phonon scattering, and 1% higher in the relaxation-time approximation.", "Our own correction for the longest sound waves, which phono3py's mesh samples poorly, gives 12% of the conductivity.", "Tunnelling isn't calculated again for the mean values without four-phonon scattering, with one isotope of each element and in grains, but is held at 0.40 W/(m K).", "By the fitted force constants, the lowest optical mode at Γ is 154 cm⁻¹, with 69% of its kinetic energy on In and 30% on O; and the lowest mode of the waves that double the cell, at q = (0, 1/2, 1), is 91 cm⁻¹, with 90% of its kinetic energy on In.", "A separate calculation of its harmonic spectrum, by frozen waves, found no imaginary mode at its own wavevectors."]}, "run_times": {"this_property": ["Drawing of randomly displaced supercells: 1 s on 4 vCPUs (AMD EPYC).", "r²SCAN single point, 80 runs: from 9 s (30 atoms, 12 k-points) to 29 s (50 atoms, 9 k-points) on 4 vCPUs (AMD EPYC), summing to 23 min.", "r²SCAN single point, 20 runs (50 atoms, 12 k-points): 6 to 11 s each on 16 vCPUs (AMD EPYC), summing to 2.8 min.", "r²SCAN DFPT permittivity and Born charges with their ground state (10 atoms, 108 k-points, further k-points of its own for the field's response): 11 s on 4 vCPUs (Intel Xeon 6975P-C).", "phono3py and FourPhonon, phonon Boltzmann transport with three-phonon scattering and randomly sampled four-phonon processes, after a fit of force constants to given forces (10 atoms, 1,089 three-phonon q-points): 4.1 min on 16 vCPUs (AMD EPYC).", "Together these used 3.4 vCPU-hours."]}}